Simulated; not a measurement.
{"formula": "Hf3ZrO8", "space_group": "P-1", "property": "point defect", "of": {"defect": "Nb on Zr's site"}, "method": {"name": "HSE06 supercell at one k-point, with the atoms held where r²SCAN left them after a search in PBEsol, and corrected for its size", "program": "VASP 6.6.1, with our DFT code for the band gap and the permittivities, and pydefect 0.10.1 for the correction", "known_error": "Twenty donors' levels were 0.13 eV from measured ones on average, but the eight deeper than 0.1 eV were 0.3 off and the worst 1.2."}, "notes": ["Charges from +1 to −1 were calculated, in a supercell of 96 atoms whose images lie 10.6 Å apart. There, at one mean-value k-point, away from Γ, VASP relaxed nine defect structures with PBEsol, and then, with r²SCAN, the best at each charge that the defect held. A relaxation stops, often at its first step in the second functional, once it is predicted to gain under 4 meV more in the first or 8 meV in the second, and that gain is counted. One that runs out of steps may have up to 50 meV left. The size correction (after Kumagai and Oba) uses a static permittivity of 15 to 21 by axis.", "VASP then ran HSE06 on three of the defect's structures and on the perfect cell, with the atoms held. Those are the states that were stable in r²SCAN or might become so, and the hybrid hasn't tested any other charge. The valence-band top is the perfect cell's highest level, moved by r²SCAN's step from its k-point to the true top, and the gap of 5.5 eV is HSE06's by our DFT code. These values leave out spin–orbit coupling, which hardly changes the ground state's gap.", "Where Nb has a partly filled d or f shell, its levels are less sure, since its structures and spins are r²SCAN's, and a hybrid too can misplace such a shell.", "Each charge's spin was chosen in PBEsol, at a k-point that splits degenerate levels, so a higher one may be the true one. Only the nearest neighbours are listed, so longer bonds may be left out.", "The remaining notes are on the crystal's structure and ground state.", "The gap in r²SCAN is typically 20 to 30% too narrow, by our tests."], "caution": "Some of these results are doubtful; see the notes after them.", "structure": {"cell": {"a": 5.124, "b": 5.304, "c": 10.385, "alpha": 89.94, "beta": 89.92, "gamma": 80.54}, "sites": [["Hf", "2i", 0.2232, 0.2082, 0.4791], ["Hf", "2i", 0.2236, 0.2084, 0.9794], ["Hf", "2i", 0.2244, 0.7089, 0.7712], ["Zr", "2i", 0.224, 0.7088, 0.2711], ["O", "2i", 0.0497, 0.9791, 0.1281], ["O", "2i", 0.0504, 0.4769, 0.1206], ["O", "2i", 0.0526, 0.9777, 0.6284], ["O", "2i", 0.0536, 0.4797, 0.6207], ["O", "2i", 0.4289, 0.3458, 0.8335], ["O", "2i", 0.4303, 0.342, 0.3333], ["O", "2i", 0.4306, 0.844, 0.4175], ["O", "2i", 0.4314, 0.8451, 0.9164]], "relaxed_in": "r²SCAN", "starting_structure": "an ordered model of a disordered alloy, made by putting other elements into a structure from the Materials Project or the Crystallography Open Database and relaxing it with the learned potential PET-OMat"}, "values": {"host_band_gap_eV": 5.51, "stable_charges": [1, 0, -1], "transition_levels": [{"charges": "+1/0", "above_valence_band_eV": 3.53, "below_conduction_band_eV": 1.98}, {"charges": "0/-1", "above_valence_band_eV": 4.29, "below_conduction_band_eV": 1.22}]}, "ground_state": {"method": "r²SCAN", "program": "our DFT code", "energy_above_hull_meV_per_atom": 0, "magnetic_order": "none"}, "notes_on_the_results": {"notes": ["As the Fermi level rises through the gap, the defect's charge goes from +1 to 0, then −1. (+1/0) lies 3.53 eV above the valence-band top and 1.98 eV below the conduction-band bottom. (0/−1) lies 4.29 eV above the valence-band top and 1.22 eV below the conduction-band bottom.", "Counting from the valence-band top, the study from r²SCAN's energies, in the same gap, has (+1/0) at 3.67 eV; (0/−1) at 4.27 eV.", "At a charge of +1, it has 7 O at 1.95 to 2.25 Å, where Zr had 7 O at 2.05 to 2.26 Å. At a charge of 0, with one unpaired electron and 93% of the atoms' spin on one Nb, it has 7 O at 2.02 to 2.26 Å, where Zr had 7 O at 2.05 to 2.26 Å. At a charge of −1, with two unpaired electrons and 91% of the atoms' spin on one Nb, it has 7 O at 2.13 to 2.29 Å, where Zr had 7 O at 2.05 to 2.26 Å.", "HSE06 often makes so wide a gap too narrow, by a few tenths of an eV or, in the widest, by over 2 eV, so levels may lie further from one edge or both than is given, and one just inside the true gap may be missed."]}, "run_times": {"this_property": ["Our DFT code, r²SCAN single point (24 atoms, 40 k-points): 18 s on 4 vCPUs (AMD EPYC).", "Our DFT code, HSE06 single point with band energies (24 atoms, 18 k-points, bands at 2 k-points): 1.8 min on 16 vCPUs (AMD EPYC).", "Our DFT code, r²SCAN single point with band energies (24 atoms, 72 k-points, bands at 4 k-points): 12 s on 16 vCPUs (AMD EPYC).", "Our DFT code, r²SCAN DFPT Γ-point phonons, permittivity and Born charges with their ground state (24 atoms, 40 k-points, further k-points of its own for the field's response): 94 s on 16 vCPUs (AMD EPYC).", "pydefect, finite-size charge corrections, 11 runs: 2 to 3 s each on 4 vCPUs (AMD EPYC), summing to 23 s.", "Its runs, timed or not, include those on the perfect crystal, and the semilocal search for the defect's structures."]}}